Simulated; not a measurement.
{"formula": "Cr2TiSe6", "space_group": "C2/m", "property": "magnetic ground state among collinear orders", "method": {"name": "r²SCAN+rVV10", "program": "dft", "known_error": "On metals of V to Ni other than oxides and halides in our tests, it told rightly whether a magnet has a net moment or is an antiferromagnet in 82 of 96, made strong magnets' net moments 14% too large on average, and gave moments to 13 of 22 that have no magnetic order. Its competing phases and elements may have used any of our builds. Put on one zero, their energies agreed within 0.13 meV per atom in nine of ten, but about one magnetic run in fifty ended in another state."}, "notes": ["The moments are spins alone, and a site's is that within a sphere whose radius is about 0.4 of its atom's shortest bond.", "A label such as Se1 counts that element's sites, in the structure's order.", "The polarisation is averaged over about 0.1 eV.", "Moments that are too large can reverse the polarisation's sign, as they do in iron.", "In our tests, without rVV10, r²SCAN made most magnetic metals' net moments too large, a few by over half. A weak moment can be several times too large, and even a large one may not be real.", "Without a U, r²SCAN+rVV10 can turn an insulating sulfide or selenide with moments into a metal, as r²SCAN did GaV₄S₈ in our tests, though most such metals had no gap in HSE06 either."], "caution": "Some of these results are doubtful; see the notes after them.", "structure": {"cell": {"a": 15.9, "b": 3.495, "c": 7.269, "beta": 107.3}, "sites": [["Cr", "4i", 0.3361, 0, 0.678], ["Ti", "2a", 0, 0, 0], ["Se", "4i", 0.1666, 0, 0.0806], ["Se", "4i", 0.1725, 0, 0.5742], ["Se", "4i", 0.4999, 0, 0.7471]], "relaxed_in": "r²SCAN+rVV10", "starting_structure": "a calculated one from the Alexandria database"}, "values": {"magnetic_order": "ferromagnetic", "kind_of_order_is_decided_in_this_method": true, "net_moment_μB_per_formula_unit": 4.91, "magnetisation_T": 0.3, "site_moments_μB": {"Cr": 2.66, "Ti": 0.09, "Se1": -0.14, "Se2": -0.17, "Se3": -0.07}, "spin_polarisation_at_fermi_level_percent": 47, "list_of_orders": [{"order": "parallel spins", "energy_meV_per_magnetic_atom": 0}, {"order": "spins opposed in none of the Cr–Cr pairs at 3.49 Å, none at 3.62 Å, none at 5.89 Å and all at 6.32 Å", "energy_meV_per_magnetic_atom": 7.8}, {"order": "spins opposed in none of the Cr–Cr pairs at 3.49 Å, none at 3.62 Å, all at 5.89 Å and none at 6.32 Å", "energy_meV_per_magnetic_atom": 26}, {"order": "spins opposed in none of the Cr–Cr pairs at 3.49 Å, none at 3.62 Å, all at 5.89 Å and all at 6.32 Å", "energy_meV_per_magnetic_atom": 33}, {"order": "spins opposed in all of the Cr–Cr pairs at 3.49 Å, half at 3.62 Å, none at 5.89 Å and half at 6.32 Å", "energy_meV_per_magnetic_atom": 54}]}, "ground_state": {"method": "r²SCAN+rVV10", "program": "dft", "energy_above_hull_meV_per_atom": 44}, "notes_on_the_results": {"notes": ["By their coarse meshes of k-points, the list's energies can be several meV off.", "This is the lowest state found from 19 collinear starts. The list's distances and energies, per Cr, are from rougher runs with fewer k-points, on the structure relaxed from parallel spins. With the two compared states relaxed and with the full k-points, the best other state lies 7.5 meV per Cr higher. The list leaves out further states, from +47 up."]}}